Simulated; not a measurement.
{"formula": "C18H16MnN5O4", "space_group": "P-1", "property": "band gap", "method": {"name": "HSE06, without phonons or spin–orbit coupling", "program": "dft", "known_error": "In our tests on 44 magnetic insulators of 3d metals, HSE06 missed the measured gap, mostly an edge of absorption, by 0.7 eV on average, and was usually too wide."}, "notes": ["Whether the gap is direct is judged in the zone of the magnetic cell, which is twice as large as the crystal's primitive cell and folds its bands.", "Excitations within a partly filled d shell can absorb light far below this gap.", "The remaining notes are on the crystal's structure and ground state.", "r²SCAN makes azides too stable beside N₂. So an azide can seem stable though the real one would release energy by giving off N₂.", "r²SCAN+rVV10 can choose the wrong magnetic order, or give one to a crystal that really has none."], "values": {"band_gap_eV": 3.05, "gap_type": "indirect", "least_direct_gap_eV": 3.11}, "structure": {"cell": {"a": 6.226, "b": 6.582, "c": 11.727, "alpha": 79.23, "beta": 82.77, "gamma": 60.38}, "sites": [["Mn", "1a", 0, 0, 0], ["C", "2i", 0.018, 0.9569, 0.7533], ["C", "2i", 0.1428, 0.0946, 0.7168], ["C", "2i", 0.1814, 0.158, 0.5979], ["C", "2i", 0.1542, 0.2525, 0.1407], ["C", "2i", 0.1719, 0.2484, 0.2702], ["C", "2i", 0.2376, 0.1567, 0.801], ["C", "2i", 0.3122, 0.2789, 0.5611], ["C", "2i", 0.3731, 0.2776, 0.761], ["C", "2i", 0.4093, 0.3366, 0.6436], ["O", "2i", 0.0394, 0.1233, 0.3283], ["O", "2i", 0.2124, 0.1025, 0.9133], ["N", "1e", 0.5, 0.5, 0], ["N", "2i", 0.0421, 0.1018, 0.1408], ["N", "2i", 0.3266, 0.6272, 0.0529], ["H", "2i", 0.0358, 0.4293, 0.0964], ["H", "2i", 0.1077, 0.1093, 0.5351], ["H", "2i", 0.0795, 0.4223, 0.2972], ["H", "2i", 0.3409, 0.3257, 0.4692], ["H", "2i", 0.3333, 0.1805, 0.0942], ["H", "2i", 0.36, 0.1476, 0.3002], ["H", "2i", 0.4513, 0.319, 0.8252], ["H", "2i", 0.5155, 0.4285, 0.6155]], "relaxed_in": "r²SCAN+rVV10", "starting_structure": "a measured one from the Crystallography Open Database"}, "ground_state": {"method": "r²SCAN+rVV10", "program": "dft", "energy_above_hull_meV_per_atom": 254, "band_gap_eV": 1.76, "magnetic_order": "antiferromagnetic"}, "notes_on_the_results": {"notes": ["The remaining notes are on the crystal's structure and ground state.", "Its volume ends 6% smaller than in the measured structure from which it began. The calculation leaves out thermal and zero-point expansion."]}, "run_times": {"this_property": ["HSE06 single point with band energies (88 atoms, 12 k-points, bands at 8 k-points, spin-polarised): 2.8 min on 32 vCPUs (AMD EPYC)."]}}